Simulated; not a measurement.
{"step": "RhCl(PF3)2* + SiCl3* → Rh(PF3)2* + SiCl4*", "face": "MnP-type RhSi(011)", "about": "Part of a network of reactions for the thermal atomic layer deposition of RhSi on itself. The slab was cut from the crystal at rev-vdW-DF2's lattice (a = 5.570, b = 3.107, c = 6.393 Å), and is 7.0 Å thick, with its lowest 50% of atoms held and Si outermost. In rev-vdW-DF2 it had the lowest surface energy of 38 endings of 9 low-index faces that aren't polar, each in its smallest cell, at chemical potentials midway between those of the film's equilibria with its two neighbouring solids. In rev-vdW-DF2's tests of this slab with Cl, CO and an adatom, a finer k-mesh than the energies' moved an energy of adsorption by up to 0.02 eV (1.2%), and more held layers by 0.05 eV (3.8%), where the percentages are of those energies' mean size. The film is taken to be this form of the crystal, though it may grow in another, or be amorphous.", "method": "Plane-wave PAW DFT in our DFT code. rev-vdW-DF2 made the structures and vibrations, from starts that learned potentials proposed, and r²SCAN+rVV10, optB88-vdW and RPBE are single points on those structures. optB88-vdW is close kin to rev-vdW-DF2, so their agreement shows little, and RPBE has no dispersion, so it binds large fragments too weakly. A star marks what is adsorbed. Each fragment is alone in its cell on a clean face, where a film that grows is crowded and rough. Energies are electronic, with no zero-point energy unless they say so. The slab is Rh48Si48, with its lowest 48 atoms held, in a cell of 1.58 nm² by 25 Å, with a dipole correction. Its k-mesh is 2×2 shifted for structures and 2×2 shifted for energies, which are extrapolated from a Gaussian smearing of 0.2 eV. Each energy had a search for lower electronic states. rev-vdW-DF2's also tested for a magnet, and the other methods have spin only where it found one. Wavenumbers are with the slab held still, so by the reduced mass the stretch of a bond to one of its atoms is too low, by up to about half where that atom is much the lighter. Reactants and products are each at their lowest found, and apart, from runs that aren't among those timed here. For a metal complex that any cycle doses, a whole silane, H2, O2, O3 and N2O, that is only among the forms in which it lands from the gas. Atoms count as bonded within 1.22 times the sum of their covalent radii plus 0.1 Å, and hollows of different stacking aren't told apart.", "search": "The learned potential PET-MAD began 36 scans and 80 guesses with the bonds half made, and refined the lowest, which it also tried at 24 other places. Another learned potential climbed from 32 copies of the lowest tops. DFT tried 3 of the lowest paths, and a lower one may exist. Moves between sites and conformers are taken to be faster than the step. One calculator jumped between all these structures, which is the likely cause of any warning on its trajectory's energy.", "known_errors": ["Against 15 barriers of small molecules on Ru, Rh, Ir and NiAl, derived from measurements (three are those of functionals that match molecular beams, one of them RPBE), the mean absolute error was 0.41 eV (46% of the mean size) in rev-vdW-DF2, 0.50 (55%) in r²SCAN+rVV10, 0.35 (39%) in optB88-vdW and 0.16 (18%) in RPBE. On average rev-vdW-DF2 put the 7 from the gas 0.56 eV (77%) too low, the 5 splittings on the surface 0.29 eV (31%) too low and the 3 recombinations 0.28 eV (22%) too high. In rev-vdW-DF2, 29 differences between them of over 0.2 eV (0.87 on average) were 58% off, and 86% had the right sign. So rev-vdW-DF2 missed our pass mark (0.2 eV and 25%, with differences under 50% off and 85% right in sign). RPBE met it. Trends between faces are barely tested. No measured case had a halogen, a precursor or a large ligand, or was on Mo or a silicide.", "In all 26 whole reactions that were checked against tabulated enthalpies (of metal halides, carbonyls and RuO₄), all four methods put the way from the gaseous precursor to the film too far uphill, by a mean 1.6 to 1.9 eV a molecule (47% to 57% of the mean size). Their spread doesn't show this error, and how it's shared among the steps is unknown.", "A random 162 steps were searched again on PET-MAD alone, about three times as hard and from another seed. In rev-vdW-DF2 its top was over 0.1 eV lower (about 14% of a typical barrier) in 24, and that much higher in 11. Only 10 of the lower ones were converged saddles that lead to the products, and those were at most 0.5 eV lower.", "As a test of the program alone, VASP made r²SCAN+rVV10 single points on the same structures for 1099 steps of smaller fragments without spin. Its barriers differed from our DFT code's by a mean 0.004 eV (0.6% of their mean size), and by at most 0.03."], "outcome": "The top is a saddle that was converged on DFT's forces, with a negative curvature along its mode. DFT relaxations from its two sides gave the structures before and after it. Those could stop at 0.05 eV/Å, so either may be a shelf and no true minimum.", "top_above_the_reactants_eV": {"rev-vdW-DF2": 1.2, "r²SCAN+rVV10": 1.38, "optB88-vdW": 1.12, "RPBE": 1.24, "range": "0.26 eV, 21% of their mean size (0.26 eV without RPBE)"}, "reaction_energy_eV": {"rev-vdW-DF2": 0.8, "r²SCAN+rVV10": 0.83, "optB88-vdW": 0.76, "RPBE": 0.5, "range": "0.33 eV, 46% of their mean size (0.07 eV without RPBE)", "signs": "agree"}, "rates": {"about": "By transition-state theory, at kT/h over the highest in free energy of the top and the two sides, with no tunnelling, diffusion or count of equivalent paths. Where two fragments meet, a constant is per site, and is to be multiplied by both coverages. The adsorbate's atoms vibrate harmonically on a rigid slab, with imaginary modes and those under 50 cm⁻¹ raised to that, which understates the entropy of what is loosely bound.", "°C": [200, 300, 400], "forward": {"rev-vdW-DF2_zero_point_change_to_the_top_eV": -0.02, "rev-vdW-DF2_prefactor_over_the_top_at_300_°C_per_s": "5.7e+12", "log10_rate_constant_per_s": {"rev-vdW-DF2": [0.2, 2.4, 4.0], "r²SCAN+rVV10": [-1.8, 0.8, 2.6], "optB88-vdW": [1.1, 3.1, 4.6], "RPBE": [-0.3, 2.0, 3.7], "range": [2.9, 2.3, 2.0], "range_without_RPBE": [2.9, 2.3, 2.0]}}, "backward": {"rev-vdW-DF2_zero_point_change_to_the_top_eV": -0.05, "rev-vdW-DF2_prefactor_over_the_top_at_300_°C_per_s": "3.9e+12", "log10_rate_constant_per_s": {"rev-vdW-DF2": [8.7, 9.5, 10.0], "r²SCAN+rVV10": [7.2, 8.2, 8.9], "optB88-vdW": [9.2, 9.9, 10.3], "RPBE": [5.1, 6.5, 7.4], "range": [4.1, 3.4, 2.9], "range_without_RPBE": [2.0, 1.7, 1.4]}}}, "in_rev-vdW-DF2": {"apart": {"RhCl(PF3)2*": "Rh to 2 Rh and 2 Si; Cl to 1 Si", "SiCl3*": "Si to 1 Rh", "Rh(PF3)2*": "Rh to 4 Rh and 2 Si", "SiCl4*": "no bond to the slab"}, "along_the_path": {"before": {"eV_against_the_top_on_the_structures_mesh": -0.78, "parting_Rh1–Cl2_Å": 2.63, "forming_Cl2–Si12_Å": 3.91, "bonded": "Rh to 2 Rh and 2 Si; Cl to 1 Si; Si to 1 Si"}, "top": {"eV_against_the_top_on_the_structures_mesh": 0.0, "parting_Rh1–Cl2_Å": 2.82, "forming_Cl2–Si12_Å": 2.54, "bonded": "Rh to 2 Rh and 2 Si; Cl to 1 Si; Si to 1 Si; Cl to 2 Rh"}, "after": {"eV_against_the_top_on_the_structures_mesh": -0.36, "parting_Rh1–Cl2_Å": 4.58, "forming_Cl2–Si12_Å": 2.08, "bonded": "Rh to 2 Rh and 2 Si; Si to 1 Si; Cl to 2 Rh"}}, "at_the_top": {"bonds_to_the_slab_Å": {"Rh1–Si(s)": [2.31, 2.58], "Rh1–Rh(s)": [2.79, 2.82], "Cl2–Si(s)": [2.47], "Si12–Si(s)": [2.36], "Cl14–Rh(s)": [2.56, 2.65]}, "own_bonds_Å": {"Rh1–Cl2": 2.82, "Rh1–P4": 2.21, "F3–P4": 1.58, "P4–F5": 1.58, "P4–F6": 1.58, "Rh1–P8": 2.21, "F7–P8": 1.58, "P8–F9": 1.58, "P8–F10": 1.58, "Cl2–Si12": 2.54, "Cl11–Si12": 2.06, "Si12–Cl13": 2.06}, "bader_charge_e": -1.26, "bader_charges_e": {"Rh1": -0.39, "Cl2": -0.59, "F3": -0.79, "P4": 2.42, "F5": -0.8, "F6": -0.81, "F7": -0.8, "P8": 2.43, "F9": -0.8, "F10": -0.79, "Cl11": -0.72, "Si12": 1.57, "Cl13": -0.71, "Cl14": -0.49}, "work_function_eV": {"clean": 4.84, "with_it": 5.25}, "d_band_centre_of_the_bonded_atoms_when_clean_eV": -2.06, "largest_move_of_a_slab_atom_Å": 0.21, "wavenumbers_cm-1": "154i 6 25 29 32 33 43 52 56 71 74 88 102 107 127 135 138 146 155 163 171 173 187 207 215 246 259 269 337 343 346 356 474 487 522 547 789 807 814 818 827 840", "structure_Å": "Rh1 0.00 0.00 1.72; Cl2 1.03 2.50 2.52; F3 1.21 -1.39 4.42; P4 1.36 -1.33 2.85; F5 2.93 -1.14 2.81; F6 1.31 -2.89 2.58; F7 -2.84 -0.90 3.05; P8 -1.76 0.25 3.04; F9 -2.74 1.47 2.88; F10 -1.54 0.36 4.60; Cl11 4.30 1.89 2.77; Si12 3.29 3.63 2.30; Cl13 3.09 4.76 4.01; Cl14 5.68 4.77 1.59; Rh(s) 1.10 -0.24 -0.83; Rh(s) -1.50 0.76 -0.54; Si(s) -0.83 -1.47 0.15; Si(s) 0.52 1.98 0.16; Si(s) 2.89 4.48 0.14; Rh(s) 4.94 5.72 -0.67; Rh(s) 6.98 3.77 -0.48"}}, "notes": ["SiCl4* is taken as it lands from the gas, with no full bond from its Si to the slab. A form with one may be much lower, and may be the one in which it lands on another face.", "Past the top further bonds part, to give Rh(PF3)2* + SiCl3* + Cl*, so the path doesn't end at the equation's products, and any backward rate follows only from detailed balance."], "run_times": ["a search for a fragment's poses with the learned potential PET-MAD (106 atoms): 1,248 s on 16 vCPUs (AMD EPYC).", "a search for a step's saddles with the learned potential PET-MAD (110 atoms): 3,200 s on 16 vCPUs (AMD EPYC).", "rev-vdW-DF2 search for a saddle and its ends in our DFT code, with the learned potential PET-MAD choosing the steps, 2 runs (110 atoms): 520 to 1,396 s each on 16 vCPUs (AMD EPYC).", "rev-vdW-DF2 relaxation of a slab in our DFT code (96 atoms): 34 s on 16 vCPUs (AMD EPYC).", "rev-vdW-DF2 single point on a slab in our DFT code, with a search for lower electronic states, 3 runs (96 to 110 atoms): 30 to 289 s each on 16 vCPUs (AMD EPYC).", "r²SCAN+rVV10 single point on a slab in our DFT code, with a search for lower electronic states, 2 runs (96 to 110 atoms): 138 to 185 s each on 16 vCPUs (AMD EPYC).", "optB88-vdW single point on a slab in our DFT code, with a search for lower electronic states, 2 runs (96 to 110 atoms): 26 to 104 s each on 16 vCPUs (AMD EPYC, Intel Xeon).", "RPBE single point on a slab in our DFT code, with a search for lower electronic states, 2 runs (96 to 110 atoms): 19 to 38 s each on 16 vCPUs (AMD EPYC, Intel Xeon).", "searches for saddles and their ends with a learned potential, and not DFT (110 atoms): 46 s on one shared H100.", "rev-vdW-DF2 force constants of an adsorbate by finite differences in our DFT code, 3 runs (110 atoms): 592 to 1,101 s each on 16 vCPUs (AMD EPYC, Intel Xeon)."]}